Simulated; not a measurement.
{"fragment": "AlCl3I", "formula": "AlCl3I", "face": "η₂-CuAl(001)", "about": "Part of a network of reactions for the thermal atomic layer deposition of CuAl on itself. The slab was cut from the crystal at rev-vdW-DF2's lattice (a = 12.064, b = 4.085, c = 6.914 Å), and is 11.3 Å thick, with its lowest 70% of atoms held and Al and Cu outermost. That cell is monoclinic, with β = 124.9°. In rev-vdW-DF2 it had the lowest surface energy of 43 endings of 6 low-index faces that aren't polar, each in its smallest cell, at chemical potentials midway between those of the film's equilibria with its two neighbouring solids. In rev-vdW-DF2's tests of this slab with Cl, CO and an adatom, a finer k-mesh than the energies' moved an energy of adsorption by up to 0.02 eV (1.6%), a wider cell (where the site was the same) by 0.01 eV (1.1%), and more held layers by 0.05 eV (3.6%), where the percentages are of those energies' mean size. The film is taken to be this form of the crystal, though it may grow in another, or be amorphous.", "method": "Plane-wave PAW DFT. rev-vdW-DF2 made the structures and vibrations, from starts that learned potentials proposed, and r²SCAN+rVV10, optB88-vdW and RPBE are single points on those structures. optB88-vdW is close kin to rev-vdW-DF2, so their agreement shows little, and RPBE has no dispersion, so it binds large fragments too weakly. A star marks what is adsorbed. Each fragment is alone in its cell on a clean face, where a film that grows is crowded and rough. Energies are electronic, with no zero-point energy unless they say so. The slab is Al60Cu55, with its lowest 80 atoms held, in a cell of 1.23 nm² by 30 Å, with a dipole correction. Its k-mesh is 2×2 shifted for structures and 3×3 shifted for energies, which are extrapolated from a Gaussian smearing of 0.2 eV. Each energy had a search for lower electronic states. rev-vdW-DF2's also tested for a magnet, and the other methods have spin only where it found one. Free molecules and solids were relaxed in rev-vdW-DF2 too, in cells and meshes of their own, and each method has one cutoff for them and the slab. Atoms count as bonded within 1.22 times the sum of their covalent radii plus 0.1 Å, and hollows of different stacking aren't told apart. Wavenumbers are with the slab held still, so by the reduced mass the stretch of a bond to one of its atoms is too low, by up to about half where that atom is much the lighter.", "search": "The learned potential PET-MAD relaxed 112 starts, which were made by docking it at random sites. It then tried 96 changes to the lowest. Another learned potential relaxed 144 more starts. DFT relaxed 3 of the proposed structures.", "known_errors": ["Against 9 binding energies of H, O and small molecules on Ru, Rh and Ir, derived from measurements, the mean absolute error was 0.33 eV (29% of the mean size) in rev-vdW-DF2, 0.49 (43%) in r²SCAN+rVV10, 0.33 (29%) in optB88-vdW and 0.29 (25%) in RPBE. In rev-vdW-DF2, all of them were too strong. RPBE's error is mostly that of NH₃ and two alkanes, which it binds too weakly or not at all. In rev-vdW-DF2, 7 differences between them of over 0.2 eV (0.61 on average) were 25% off, and 100% had the right sign. So rev-vdW-DF2 missed our pass mark (0.2 eV and 25%, with differences under 50% off and 85% right in sign). Trends between faces are barely tested. No measured case had a halogen, a precursor or a large ligand, or was on Mo or a compound.", "In all 26 whole reactions that were checked against tabulated enthalpies (of metal halides, carbonyls and RuO₄), all four methods put the way from the gaseous precursor to the film too far uphill, by a mean 1.6 to 1.9 eV a molecule (47% to 57% of the mean size). Their spread doesn't show this error, and how it's shared among the steps is unknown.", "A random 75 early fragments were searched again, about three times as hard and from another seed. In rev-vdW-DF2 that found a state over 0.1 eV lower (3% of a mean formation energy) in 6 of them, by at most 0.8 eV. The larger ones among them had had about 50 to 65 starts on PET-MAD, where later ones have 112."], "first_starts_that_became_something_else_on_PET-MAD": {"AlCl3* + I*": 30, "AlCl2I* + Cl*": 22}, "formation_energy_eV": {"reaction": "Al(solid) + 3 HCl(g) + HI(g) → AlCl3I* + 2 H2(g)", "rev-vdW-DF2": -6.78, "r²SCAN+rVV10": -7.07, "optB88-vdW": -7.21, "RPBE": -5.27, "range": "1.94 eV, 29% of their mean size (0.43 eV without RPBE)", "signs": "agree"}, "in_rev-vdW-DF2": {"bonded": "Al to 4 Al and 1 Cu; Cl to 1 Al (×3); I to 1 Al", "bonds_to_the_slab_Å": {"Al1–Cu(s)": [2.31], "Al1–Al(s)": [3.07, 3.1, 3.12, 3.15], "Cl2–Al(s)": [2.35], "Cl3–Al(s)": [2.47], "Cl4–Al(s)": [2.31], "I5–Al(s)": [2.83]}, "own_bonds_Å": {"Al1–Cl2": 2.47, "Al1–Cl3": 2.33, "Al1–Cl4": 2.54, "Al1–I5": 2.75}, "bader_charge_e": -1.25, "bader_charges_e": {"Al1": 2.0, "Cl2": -0.86, "Cl3": -0.85, "Cl4": -0.85, "I5": -0.69}, "work_function_eV": {"clean": 4.09, "with_it": 4.54}, "d_band_centre_of_the_bonded_atoms_when_clean_eV": -3.45, "largest_move_of_a_slab_atom_Å": 0.31, "poses_and_their_eV_above_it_on_the_structures_mesh": [["Al to 4 Al and 1 Cu; Cl to 1 Al (×3); I to 1 Al", 0.0], ["Cl to 1 Al (×2); I to 1 Al", 0.47]], "structure_Å": "Al1 0.00 0.00 2.04; Cl2 0.55 -2.38 2.39; Cl3 -2.21 -0.54 2.53; Cl4 -0.58 2.44 2.44; I5 2.51 0.68 2.96; Al(s) -2.36 -0.17 0.08; Al(s) 1.04 -2.21 0.10; Cu(s) 0.09 0.06 -0.27; Al(s) -0.92 2.30 0.17; Al(s) 2.52 0.26 0.16"}, "doubts": ["Some of these results are doubtful; see the notes after them."], "notes_on_the_results": {"doubts": ["In DFT 1 of its 3 starts didn't stay whole, and the lowest of those became AlCl2I* + Cl*, so this minimum may be a high and short-lived one, whose energy is no guide to how strongly the face binds it."]}, "run_times": ["a search for a fragment's poses with the learned potential PET-MAD (120 atoms): 789 s on 16 vCPUs (AMD EPYC).", "relaxations with a learned potential, and not DFT (120 atoms): 17 s on one shared H100.", "rev-vdW-DF2 relaxation of a slab, 4 runs (115 to 120 atoms): 109 to 256 s each on 16 vCPUs (AMD EPYC, Intel Xeon).", "rev-vdW-DF2 single point on a slab, with a search for lower electronic states, 3 runs (115 to 120 atoms): 36 to 521 s each on 16 vCPUs (AMD EPYC).", "r²SCAN+rVV10 single point on a slab, with a search for lower electronic states, 2 runs (115 to 120 atoms): 228 to 318 s each on 16 vCPUs (AMD EPYC).", "optB88-vdW single point on a slab, with a search for lower electronic states, 2 runs (115 to 120 atoms): 54 to 135 s each on 16 vCPUs (AMD EPYC, Intel Xeon).", "RPBE single point on a slab, with a search for lower electronic states, 2 runs (115 to 120 atoms): 79 to 85 s each on 16 vCPUs (AMD EPYC, Intel Xeon).", "rev-vdW-DF2 force constants of an adsorbate by finite differences in the DFT code (120 atoms): 1,552 s on 16 vCPUs (Intel Xeon)."]}